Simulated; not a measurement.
{"formula": "Rb6Sn5I6F10", "space_group": "C2/m", "property": "band gap", "method": {"name": "HSE06, without phonons or spin–orbit coupling, but for the values that name the coupling", "program": "dft", "known_error": "In our tests on 31 oxides and halides of Zn, Cd, Ga, In, Ge, Sn or Sb, HSE06's gap was nearly always narrower than the measured one, by 0.55 eV on average."}, "notes": ["The change that spin–orbit coupling makes to the gap is from HSE06 made self-consistent with it.", "HSE06's band edges weren't searched for again with the coupling, so its gap with that may really be narrower.", "Coordinates of k are in the reciprocal axes of the conventional cell."], "caution": "The crystal's structure or ground state is in some doubt; see the notes after the results.", "values": {"band_gap_eV": 2.15, "gap_type": "direct", "valence_top_at": "zone-boundary point k = (0.5, 0.5, 0)", "conduction_bottom_at": "zone-boundary point k = (0.5, 0.5, 0)", "least_direct_gap_eV": 2.15, "band_gap_with_spin_orbit_eV": 2.03, "least_direct_gap_with_spin_orbit_eV": 2.03}, "structure": {"cell": {"a": 20.319, "b": 6.372, "c": 12.493, "beta": 108.79}, "sites": [["Rb", "4i", 0.1089, 0, 0.5678], ["Rb", "4i", 0.2404, 0, 0.3624], ["Rb", "4i", 0.3921, 0, 0.1793], ["Sn", "2a", 0, 0, 0], ["Sn", "4i", 0.2592, 0, 0.8528], ["Sn", "4i", 0.3913, 0, 0.6596], ["I", "2b", 0, 0.5, 0], ["I", "2d", 0, 0.5, 0.5], ["I", "4i", 0.0116, 0, 0.2575], ["I", "4i", 0.1609, 0, 0.0422], ["F", "4i", 0.2958, 0, 0.7093], ["F", "8j", 0.1648, 0.2829, 0.4555], ["F", "8j", 0.1908, 0.2194, 0.757]], "relaxed_in": "r²SCAN+rVV10", "starting_structure": "a calculated one from the Materials Cloud three-dimensional crystals database, as copied in the data set Massive Atomic Diversity"}, "ground_state": {"method": "r²SCAN+rVV10", "program": "dft", "energy_above_hull_meV_per_atom": 0, "band_gap_eV": 1.81, "band_gap_with_spin_orbit_eV": 1.7, "magnetic_order": "none"}, "notes_on_the_results": {"notes": ["The remaining notes are on the crystal's structure and ground state.", "The ground state's band edges weren't searched for again with spin–orbit coupling, so its gap with that may be too wide."]}, "run_times": {"this_property": ["HSE06 single point with band energies (27 atoms, 16 k-points, bands at 2 k-points): 39 s on 32 vCPUs (AMD EPYC).", "HSE06 single point with band energies (27 atoms, 9 k-points, bands at 1 k-point): 23 s on 16 vCPUs (AMD EPYC).", "HSE06+SOC single point with band energies (27 atoms, 9 k-points, bands at 1 k-point): 88 s on 32 vCPUs (AMD EPYC).", "Together these used 74 vCPU-minutes."]}}